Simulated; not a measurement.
{"formula": "GdHBrF", "space_group": "R-3m", "property": "magnetic ground state among collinear orders", "method": {"name": "r²SCAN+rVV10", "program": "dft", "known_error": "On compounds whose moments are Gd's in our tests, it told rightly whether a magnet has a net moment or is an antiferromagnet in 74 of 88, and gave a net moment to 14 of the 68 antiferromagnets. Its competing phases and elements may have used any of our builds. Put on one zero, their energies agreed within 0.13 meV per atom in nine of ten, but about one magnetic run in fifty ended in another state."}, "notes": ["The moments are spins alone, and a site's is that within a sphere whose radius is about 0.4 of its atom's shortest bond.", "The gap of a halide in r²SCAN+rVV10 is typically 25 to 35% too narrow, by our tests."], "caution": "Some of these results are doubtful; see the notes after them.", "values": {"magnetic_order": "antiferromagnetic", "kind_of_order_is_decided_in_this_method": true, "net_moment_μB_per_formula_unit": 0.0, "site_moments_μB": {"Gd": [6.85, -6.85]}, "list_of_orders": [{"order": "the ground state's order (spins opposed in 2/3 of the Gd–Gd pairs at 3.84 Å, 1/3 at 4.12 Å, 2/3 at 5.63 Å and all at 7.11 Å)", "energy_meV_per_magnetic_atom": -2.6}, {"order": "spins opposed in 2/3 of the Gd–Gd pairs at 3.84 Å, 1/3 at 4.12 Å, all at 5.63 Å and none at 7.11 Å", "energy_meV_per_magnetic_atom": -2.6}, {"order": "spins opposed in 2/3 of the Gd–Gd pairs at 3.84 Å, 1/3 at 4.12 Å, all at 5.63 Å and all at 7.11 Å", "energy_meV_per_magnetic_atom": -2.6}, {"order": "spins opposed in 2/3 of the Gd–Gd pairs at 3.84 Å, 2/3 at 4.12 Å, none at 5.63 Å and none at 7.11 Å", "energy_meV_per_magnetic_atom": -2.3}, {"order": "parallel spins", "energy_meV_per_magnetic_atom": 0}]}, "structure": {"cell": {"a": 3.838, "c": 31.765}, "sites": [["Gd", "6c", 0, 0, 0.1119], ["H", "6c", 0, 0, 0.4469], ["Br", "6c", 0, 0, 0.2834], ["F", "6c", 0, 0, 0.1865]], "relaxed_in": "r²SCAN+rVV10", "starting_structure": "a calculated one, made by putting other elements into a structure from the Materials Project or the Crystallography Open Database and relaxing it with the learned potential PET-OMat"}, "ground_state": {"method": "r²SCAN+rVV10", "program": "dft", "energy_above_hull_meV_per_atom": 38}, "notes_on_the_results": {"notes": ["By their coarse meshes of k-points, the list's energies can be several meV off.", "Spins are opposed in 2/3 of the Gd–Gd pairs at 3.84 Å and in 1/3 at 4.12 Å.", "This is the lowest state found from nine collinear starts. The list's distances and energies, per Gd, are from rougher runs with fewer k-points, on the structure relaxed from parallel spins. With the full k-points, and relaxed only where that promised a gain, this state lies 2.6 meV per Gd below parallel spins. Relaxing this order promised next to no gain, so its structure is the one to which the parallel start relaxed. The list leaves out further states, from −2.3 up."]}}